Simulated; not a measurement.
{"formula": "Mg3Sb", "space_group": "Pm-3m", "property": "Mössbauer parameters", "of": {"nucleus": "121Sb"}, "method": {"name": "r²SCAN", "program": "dft", "known_error": "In our tests its isomer shifts missed 16 measured ones by 0.5 mm/s on average, and its quadrupole couplings missed 83 measured ones of various elements, three of them Sb's, by 10% in the median."}, "notes": ["The parameters are for atoms at rest. Velocities are for the γ ray of 37.13 keV.", "The isomer shift is against InSb, from the density at the nucleus by a straight line that is fitted to the measured shifts of 16 sites. In our tests that line put InSb itself at +0.47 mm/s, and not at zero. How well it ranks similar crystals hasn't been tested.", "The values leave out spin–orbit coupling."], "caution": "The crystal's structure or ground state is in some doubt; see the notes after the results.", "values": {"sites": {"Sb": {"isomer_shift_mm_per_s": -0.05, "quadrupole_coupling_mm_per_s": 0}}}, "structure": {"cell": {"a": 4.472}, "sites": [["Mg", "3c", 0, 0.5, 0.5], ["Sb", "1a", 0, 0, 0]], "relaxed_in": "r²SCAN", "starting_structure": "a calculated one from the Alexandria database"}, "ground_state": {"method": "r²SCAN", "program": "dft", "energy_above_hull_meV_per_atom": 135, "magnetic_order": "none"}, "notes_on_the_results": {"notes": ["By Löwdin's projections, Sb's valence shell holds 1.89 s and 4.75 p electrons. These counts move charge from anions to cations, so they compare only between sites with like neighbours, and to about 0.03 electron. In a few test crystals an s electron was worth about −19 mm/s of shift, and a p electron +1.", "The remaining notes are on the crystal's structure and ground state.", "Learned potentials relaxed some other structures of this formula and put them higher, and DFT didn't calculate them, so one may still be lower."]}, "run_times": {"this_property": ["r²SCAN single point with electric field gradients, 2 runs (4 atoms): 9 s (4,394 k-points) and 38 s (11,664 k-points) on 4 vCPUs (Intel Xeon).", "r²SCAN single point (4 atoms, 2,916 k-points): 8 s on 4 vCPUs (Intel Xeon).", "Together these used 3.7 vCPU-minutes."]}}